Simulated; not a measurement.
{"formula": "Ba2ZnBiP", "space_group": "P2_1/m", "property": "effective masses", "method": {"name": "r²SCAN+rVV10 without spin–orbit coupling or phonons, as the bare bands' conductivity masses, averaged over each edge's carriers at 300 K", "program": "The DFT code and BoltzTraP2 26.3.1", "known_error": "Without spin–orbit coupling, masses in compounds of Tl, Pb, Bi, Po or At can be far off, and in our tests on two lead chalcogenides were about four times the measured ones or more."}, "notes": ["A carrier's mass is the harmonic mean over directions.", "The distance to the next band is the least at one k-point, among the states within 0.1 eV of the edge.", "Spin–orbit coupling on its heavy atoms can change the masses markedly.", "Coordinates of k are in the reciprocal axes of the conventional cell.", "The remaining notes are on the crystal's structure and ground state.", "Without spin–orbit coupling, the gap in r²SCAN+rVV10 of a compound of Pb, Bi or Po can be far wider than the real one, as it is in PbTe and Bi₂Te₃.", "With spin–orbit coupling a gap in r²SCAN+rVV10 is usually too narrow, so it needn't be nearer the real one than the gap without."], "caution": "Some of these results are doubtful; see the notes after them.", "structure": {"cell": {"a": 7.794, "b": 4.65, "c": 9.96, "beta": 106.88}, "sites": [["Ba", "2e", 0.1984, 0.25, 0.3939], ["Ba", "2e", 0.2322, 0.25, 0.9691], ["Zn", "2e", 0.5236, 0.25, 0.7413], ["Bi", "2e", 0.6783, 0.25, 0.3029], ["P", "2e", 0.8261, 0.25, 0.8261]], "relaxed_in": "r²SCAN+rVV10", "starting_structure": "a calculated one from the Alexandria database"}, "values": {"electron_mass_mₑ": 0.58, "electron_masses_by_direction_mₑ": {"along b": 0.43, "at 20° from the normal to the bc plane": 0.53, "at 20° from c": 1.0}, "electron_density_of_states_mass_mₑ": 1.9, "effective_density_of_conduction_states_at_300_K_per_cm3": 6.3e+19, "conduction_bottom_at": "near k = (0.3, 0.46, −0.18)", "distance_to_the_next_conduction_band_eV": 0.0, "hole_mass_mₑ": 0.19, "hole_masses_by_direction_mₑ": {"along b": 0.074, "at 6° from c": 0.55, "at 6° from the normal to the bc plane": 1.6}, "hole_density_of_states_mass_mₑ": 0.37, "effective_density_of_valence_states_at_300_K_per_cm3": 5.6e+18, "valence_top_at": "Γ", "distance_to_the_next_valence_band_eV": 0.49}, "ground_state": {"method": "r²SCAN+rVV10", "program": "dft", "energy_above_hull_meV_per_atom": 5, "magnetic_order": "none"}, "notes_on_the_results": {"notes": ["HSE06 puts the conduction bottom at Γ, so the electrons' masses may differ from these."]}, "run_times": {"this_property": ["r²SCAN+rVV10 single point with band energies, 6 runs (10 atoms, 72 k-points): from 11 s (bands at 49 k-points) to 20 s (bands at 320 k-points) on 16 vCPUs (AMD EPYC), summing to 1.7 min.", "r²SCAN+rVV10 single point with band energies (10 atoms, 72 k-points, bands at 1 k-point): 18 s on 4 vCPUs (AMD EPYC).", "BoltzTraP2, band interpolation and Boltzmann transport (10 atoms, 3 bands, 790 irreducible k-points): 18 s on 4 vCPUs (AMD EPYC).", "Together these used 30 vCPU-minutes."]}}